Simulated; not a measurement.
{"formula": "Mo3Si", "space_group": "Pm-3n", "property": "relaxed structure and ground state", "method": {"name": "LAK", "program": "VASP 6.6.1", "in_general": "The crystal is relaxed with density functional theory in VASP, a plane-wave PAW code, using LAK, a meta-GGA functional, with spin. DFT starts from a learned potential's guess (PET-MAD or PET-OMat) where that lies near the starting structure, and from the starting structure too where the guess goes far. A few collinear magnetic orders are tried wherever a moment survives, and the relaxation keeps the starting symmetry unless such an order lowers it. All this is at 0 K, for perfectly ordered crystals, without zero-point energy, spin–orbit coupling, a Hubbard U or long-range dispersion forces. VASP gives the energies, forces and stresses, and our own optimiser moves the atoms and the cell, with the stress corrected for the finite cutoff."}, "values": {"volume_Å3_per_atom": 15.01, "density_g_per_cm3": 8.74, "formation_energy_eV_per_atom": -0.295, "band_gap_eV": 0.0, "magnetic_order": "none"}, "structure": {"cell": {"a": 4.933}, "sites": [["Mo", "6c", 0.25, 0, 0.5], ["Si", "2a", 0, 0, 0]], "relaxed_in": "LAK", "starting_structure": "a measured one from the Crystallography Open Database", "before_relaxation": {"space_group": "Pm-3n", "cell": {"a": 4.889}, "sites": [["Mo", "6c", 0.25, 0, 0.5], ["Si", "2a", 0, 0, 0]]}}, "measured": ["Measured at an unlisted temperature: a = 4.889 Å (Dopovidi Akademii Nauk Ukrains'koi RSR, Seriya A: Fiziko-Tekhnichni ta Matematichni Nauki, page 553, 1970; COD 1539541). The relaxed volume is 2.7% larger."], "notes_on_the_results": {"notes": ["Relaxed Mo₃Si: space group Pm-3n, 8 atoms in the primitive cell, 15.01 Å³ per atom, 8.74 g/cm³", "Neighbours: Mo has 10 Mo (2 at 2.47 and 8 at 3.02 Å) and 4 Si at 2.76 Å. Si has 12 Mo at 2.76 Å [icosahedron].", "Formation energy: −0.295 eV per atom, from bcc Mo (space group Im-3m) and Si (space group Fd-3m).", "Magnetism: no moments. No lower state came from starting with parallel spins.", "Band gap (LAK): none, so it is a metal. The density of states at the Fermi level, averaged over about 0.1 eV, is 0.47 per eV per atom."]}, "run_times": {"this_calculation": ["VASP, LAK single point, 4 runs (8 atoms): from 51 s (256 k-points, light settings) to 3.1 min (256 k-points, spin-polarised, light settings) on 4 vCPUs (Intel Xeon), summing to 7.4 min.", "The learned potential PET-OMat, finite-difference Hessian to precondition DFT's relaxation (8 atoms): 8 s on 4 vCPUs (AMD EPYC).", "VASP, LAK relaxation (8 atoms, 256 k-points, 3 steps): 4.5 min on 4 vCPUs (Intel Xeon).", "VASP, LAK single point with band energies (8 atoms, 500 k-points, bands at 44 k-points): 4.8 min on 4 vCPUs (Intel Xeon).", "Together these used 68 vCPU-minutes."]}}